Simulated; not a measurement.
{"formula": "Ti3GaC2", "space_group": "P6_3/mmc", "property": "Bader charges", "method": {"name": "r²SCAN, with Bader's analysis of the density", "program": "our DFT code", "known_error": "In our tests on over 100 crystals, our DFT code's and VASP's mean charges of an element differed by 0.01 e in the median, and by about 0.3 e at most, in perchlorates, where our DFT code's match a calculation with all the electrons."}, "notes": ["Sites are numbered by element in the order of the structure's list, and are given only where an element's atoms differ by 0.05 e or more.", "A Bader charge is not an oxidation state: in a salt it's usually smaller, and in an alloy it also counts how the atoms share the space.", "Our own script averages the atoms' charges, and gives any maximum of the density on a bond between two like atoms of a non-metal or metalloid to those atoms.", "Electrons between the atoms, as in an electride, count as an atom's unless the density has a maximum there."], "values": {"mean_charges_e": {"Ti": 1.62, "Ga": -0.94, "C": -1.96}, "charges_of_unlike_sites_e": {"Ti1": 1.75, "Ti2": 1.55}, "mean_basin_volumes_Å3": {"Ti": 9.0, "Ga": 22.1, "C": 12.9}}, "structure": {"cell": {"a": 3.078, "c": 18.247}, "sites": [["Ti", "2a", 0, 0, 0], ["Ti", "4f", "1/3", "2/3", 0.1296], ["Ga", "2b", 0, 0, 0.25], ["C", "4f", "1/3", "2/3", 0.5709]], "relaxed_in": "r²SCAN", "starting_structure": "a calculated one from the Materials Cloud three-dimensional crystals database, as copied in the data set Massive Atomic Diversity"}, "ground_state": {"method": "r²SCAN", "program": "our DFT code", "energy_above_hull_meV_per_atom": 0, "magnetic_order": "none"}, "run_times": {"this_property": ["Our DFT code, r²SCAN single point with Bader charges (12 atoms, 768 k-points): 17 s on 4 vCPUs (AMD EPYC)."]}}